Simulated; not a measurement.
{"formula": "C6H5NO2S3", "space_group": "P2_1/c", "property": "relaxed structure and formation energy", "method": {"name": "r²SCAN+rVV10", "program": "dft", "known_error": "On molecular and organic crystals with hydrogen in our tests, none with a Hubbard U, it put 14 formation energies 0.1 eV per atom below their measured enthalpies, and made volumes 5% too small, on average. Its competing phases and elements may have used any of our builds. Put on one zero, their energies agreed within 0.13 meV per atom in nine of ten, but about one magnetic run in fifty ended in another state."}, "notes": ["A learned potential took the relaxation's first steps, and DFT finished it. No distortion of lower symmetry was looked for, except any that an order of spins or orbitals brings, so the crystal may be unstable against one.", "The hull is built from a list of measured and predicted phases of these elements, in the same method. Most of those were relaxed by a learned potential and then loosely by DFT, which in a few left the potential's cell as it was.", "The formation energy leaves out zero-point energy, which matters with so much hydrogen.", "The cohesive energy is relative to free atoms, and not to free molecules.", "An organic compound can lie far above the hull and still keep, since its bonds change only over high barriers.", "The groups are judged by their atoms' distances, and leave out bonds to metals.", "A label such as C1 counts that element's sites, in the structure's order.", "The formation energy is relative to graphite, H₂ molecules, O₂ molecules, N₂ molecules and orthorhombic S₈.", "Our list of phases has no other structure of this formula, so none was compared.", "In a crystal of molecules, the gap in r²SCAN+rVV10 was typically 35 to 45% narrower than by G₀W₀ in our tests."], "structure": {"cell": {"a": 8.424, "b": 8.945, "c": 11.424, "beta": 110.19}, "sites": [["C", "4e", 0.0097, 0.1683, 0.3794], ["C", "4e", 0.1616, 0.2211, 0.0849], ["C", "4e", 0.1919, 0.5591, 0.9057], ["C", "4e", 0.2366, 0.033, 0.5066], ["C", "4e", 0.2763, 0.0979, 0.0691], ["C", "4e", 0.4307, 0.6975, 0.0769], ["H", "4e", 0.0356, 0.1776, 0.0712], ["H", "4e", 0.2118, 0.2287, 0.6775], ["H", "4e", 0.2313, 0.0558, 0.9736], ["H", "4e", 0.2767, 0.0053, 0.1314], ["H", "4e", 0.4058, 0.1376, 0.0908], ["O", "4e", 0.0932, 0.73, 0.654], ["O", "4e", 0.4617, 0.2151, 0.8653], ["N", "4e", 0.1372, 0.1588, 0.4931], ["S", "4e", 0.018, 0.0102, 0.2866], ["S", "4e", 0.2976, 0.727, 0.9191], ["S", "4e", 0.3968, 0.5221, 0.1405]], "relaxed_in": "r²SCAN+rVV10", "before_relaxation": {"source": "a measured one from the Crystallography Open Database", "space_group": "P2_1/c", "cell": {"a": 8.509, "b": 9.106, "c": 11.589, "beta": 110.44}, "sites": [["C", "4e", 0.0135, 0.1686, 0.3792], ["C", "4e", 0.1622, 0.2207, 0.082], ["C", "4e", 0.1923, 0.5562, 0.9081], ["C", "4e", 0.2362, 0.0344, 0.5066], ["C", "4e", 0.2722, 0.0992, 0.0645], ["C", "4e", 0.426, 0.6932, 0.0792], ["H", "4e", 0.0516, 0.1794, 0.0748], ["H", "4e", 0.2136, 0.2386, 0.6661], ["H", "4e", 0.2254, 0.062, 0.9799], ["H", "4e", 0.2774, 0.0193, 0.1224], ["H", "4e", 0.3854, 0.1372, 0.0797], ["O", "4e", 0.0889, 0.7318, 0.6564], ["O", "4e", 0.4697, 0.2207, 0.8625], ["N", "4e", 0.1378, 0.1597, 0.4919], ["S", "4e", 0.0206, 0.0116, 0.2886], ["S", "4e", 0.2965, 0.723, 0.9227], ["S", "4e", 0.394, 0.5195, 0.141]]}}, "values": {"formation_energy_eV_per_atom": -0.197, "energy_above_hull_meV_per_atom": 235, "cohesive_energy_eV_per_atom": 4.76, "band_gap_eV": 2.91, "gap_is_direct": false, "least_direct_gap_eV": 2.94, "density_g_per_cm3": 1.8, "volume_Å3_per_atom": 11.88, "magnetic_order": "none", "covalent_groups_of_non_metals_per_formula_unit": {"C6H5NO2S3": 1}, "dimensions_of_bonding": 0, "is_polar": false, "nearest_neighbours_Å": {"C–H": 1.09, "C–O": 1.21, "C–C": 1.36, "C–N": 1.37, "C–S": 1.73}, "neighbours": {"C1": "1 O at 1.22 Å, 1 N at 1.37 Å (O–C–N 125°) and 1 S at 1.78 Å", "C2": "2 H at 1.09 Å (109° apart), 1 N at 1.47 Å and 1 C at 1.52 Å (N–C–C 113°)", "C3": "1 C at 1.36 Å and 2 S at 1.73 Å", "C4": "1 C at 1.36 Å, 1 N at 1.38 Å (C–C–N 115°) and 1 S at 1.73 Å", "C5": "3 H at 1.09 Å and 1 C at 1.52 Å", "C6": "1 O at 1.21 Å and 2 S at 1.78 and 1.79 Å", "H1, H2, H3, H4 and H5": "1 C at 1.09 Å", "O1 and O2": "1 C at 1.21 to 1.22 Å", "N": "3 C (1 at 1.37, 1 at 1.38 and 1 at 1.47 Å)", "S1, S2 and S3": "2 C at 1.73 to 1.79 Å (91 to 95° apart)"}, "lowest_mixture_of_other_formulas": [{"formula": "C", "share_of_atoms": 0.353}, {"formula": "(NH4)2SO4", "space_group": "Pna2_1", "share_of_atoms": 0.331, "formation_energy_eV_per_atom": -0.92, "structure_is_from": "the Materials Project"}, {"formula": "S", "share_of_atoms": 0.118}, {"formula": "(NH4)2S5", "space_group": "P2_1/c", "share_of_atoms": 0.11, "formation_energy_eV_per_atom": -0.3, "structure_is_from": "the Materials Project"}, {"formula": "H2O", "space_group": "R-3", "share_of_atoms": 0.088, "formation_energy_eV_per_atom": -1.067, "structure_is_from": "the Materials Project"}], "energy_above_that_mixture_meV_per_atom": 235}, "measured": ["The calculation began from the structure of COD 7154571 (doi:10.1039/c5ob01169h).", "Measured: volume 12.37 Å³/atom (150 K, diffraction)."], "notes_on_the_results": {"notes": ["The strongest bonds, judged by their lengths, form separate C₆H₅O₂NS₃ groups, and the shortest contact between those is H–O at 2.44 Å. Between atoms other than H it is O–S at 2.82 Å.", "No moments survive from a start with parallel spins.", "The band gap is indirect, from Γ to the zone-boundary point k = (0.5, 0, 0). The least direct gap lies at Γ. Here k is in the reciprocal axes of the conventional cell."]}, "run_times": {"relaxation_and_ground_state": ["The learned potential PET-MAD, first guess at the structure, which DFT may not use (68 atoms): 42 s on 4 vCPUs (AMD EPYC).", "r²SCAN+rVV10 single point (68 atoms, 12 k-points, spin-polarised): 10 s on 16 vCPUs (AMD EPYC).", "r²SCAN+rVV10 relaxation, 2 runs (68 atoms): 40 s (60 k-points, 2 steps) and 61 s (12 k-points, 14 steps) on 16 vCPUs.", "r²SCAN+rVV10 single point with band energies, 2 runs (68 atoms, 18 k-points): 16 s (bands at 30 k-points) and 27 s (bands at 63 k-points) on 16 vCPUs (AMD EPYC).", "Together these used 44 vCPU-minutes."]}}